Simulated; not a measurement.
{"formula": "In2CrTiF8", "space_group": "P-1", "property": "surface energy and band edges", "of": {"face": "(0 1 0)", "termination": "half a plane of In, with 2 F at 1.40 Å beneath it as cut"}, "method": {"name": "r²SCAN+U+rVV10 (U = 1 eV on Cr and 1.4 eV on Ti) on a slab, with HSE06 for the band edges that are marked so", "program": "dft", "known_error": "Magnets with a gap are untested, and on ten faces of other crystals ionisation energies were on average 0.8 eV too low in r²SCAN and 0.4 eV off in HSE06, and up to 1.7 and 1.1 too low. No slab in those tests had a U."}, "notes": ["The slab was started in the crystal's magnetic order, and no other was tried at the face.", "The moments are sizes, for each element's outermost atoms, however deep those lie. Each is within a sphere whose radius is about 0.4 of its atom's shortest bond, so a change in that bond at the face changes the value by that alone.", "The cut leaves half of one plane on each side, and a face that ends in a whole plane can have very different values.", "The cut breaks 14.7 In–F (2.42 to 2.71 Å) bonds per nm², for the two new faces together.", "In the slab's middle, the orbitals that have a U started from the crystal's own filling. Near its faces they went on from a thinner slab's, which had started from that too. The free atoms were slightly shaken. The outer ions' other fillings weren't searched, and one may lie lower.", "The slab is bare and stoichiometric. A learned potential (PET-OMat) chose its cut and starting positions, from which r²SCAN+U+rVV10 relaxed it, with its middle held. A reconstruction may have been missed.", "The remaining notes are on the crystal's structure and ground state.", "In our tests on five chlorides and bromides, the gap in r²SCAN with a U was up to 1.5 eV too narrow. We have tested no fluoride, whose gap may be several eV too narrow.", "r²SCAN+U+rVV10 can choose the wrong magnetic order, or give one to a crystal that really has none."], "caution": "Some of these results are doubtful; see the notes after them.", "values": {"surface_energy_J_per_m2": 0.3, "ionisation_energy_eV": 4.74, "electron_affinity_eV": 2.97, "ionisation_energy_hse06_eV": 4.86, "electron_affinity_hse06_eV": 2.35, "gap_at_face_eV": 1.77, "tensile_surface_stress_averaged_over_directions_N_per_m": 0.3, "outer_atoms_move_out_from_slab_middle_A": {"In": -0.33}, "moment_within_spheres_of_topmost_atoms_μB": {"Cr": 2.39, "Ti": 0.69}, "their_moment_within_spheres_in_the_crystal_μB": {"Cr": 2.41, "Ti": 0.69}}, "structure": {"cell": {"a": 5.033, "b": 7.09, "c": 5.421, "alpha": 106.63, "beta": 89.7, "gamma": 111.28}, "sites": [["In", "2i", 0.2744, 0.4983, 0.2421], ["Cr", "1d", 0.5, 0, 0], ["Ti", "1b", 0, 0, 0.5], ["F", "2i", 0.2162, 0.7213, 0.9373], ["F", "2i", -0.0047, 0.7203, 0.4334], ["F", "2i", 0.3666, 0.0867, 0.3315], ["F", "2i", 0.2366, 0.0831, 0.8422]], "relaxed_in": "r²SCAN+U+rVV10 (U = 1 eV on Cr and 1.4 eV on Ti)", "starting_structure": "a calculated one from the Alexandria database", "slab": {"atoms": 72, "thickness_A": 18.9, "surface_cell": {"a": 7.38, "b": 7.42, "gamma": 85.8}}}, "ground_state": {"method": "r²SCAN+U+rVV10", "program": "dft", "energy_above_hull_meV_per_atom": 0, "magnetic_order": "antiferromagnetic"}, "notes_on_the_results": {"notes": ["In HSE06 the crystal and the slab may have their open shells in different states, so its band edges are less sure.", "Another cut of this face gives 0.28 J/m².", "The remaining notes are on the crystal's structure and ground state.", "The crystal's strongest bonds, judged by their lengths, formed layers before its relaxation, and now form a three-dimensional network."]}, "run_times": {"this_property": ["The learned potential PET-OMat, first guess at the structure, which DFT may not use (24 atoms): 14 s on 4 vCPUs (AMD EPYC).", "The learned potential PET-OMat, screening and relaxations of candidate slabs, 4 runs: from 91 s (at most 96 atoms, 1 face) to 7.9 min (at most 96 atoms, 12 faces) on 16 vCPUs, summing to 17 min.", "r²SCAN+U+rVV10 relaxation in a fixed cell, 13 runs (spin-polarised): from 31 s (24 atoms, 36 k-points, 5 steps) to 11 min (48 atoms, 9 k-points, cell with vacuum, 13 steps) on 16 vCPUs, summing to 39 min.", "r²SCAN+U+rVV10 single point, 17 runs (spin-polarised): from 10 s (24 atoms, 36 k-points) to 4.1 min (72 atoms, 16 k-points, cell with vacuum) on 16 vCPUs, summing to 15 min.", "r²SCAN+U+rVV10 single point with band energies, 5 runs (spin-polarised): from 7 s (24 atoms, 3×3×3 k-mesh, bands at 1 k-point) to 6.8 min (72 atoms, 9 k-points, bands at 20 k-points, cell with vacuum) on 16 vCPUs, summing to 20 min.", "HSE06 single point with band energies (24 atoms, 3×3×3 k-mesh, bands at 3 k-points, spin-polarised): 46 s on 16 vCPUs (AMD EPYC).", "HSE06 single point, 4 runs (48 atoms, spin-polarised, cell with vacuum): from 47 min to 90 min (both of those: 9 k-points) on 16 vCPUs, summing to 5.0 h.", "Together these used 104 vCPU-hours.", "These runs were for 4 cuts of its faces together."]}}